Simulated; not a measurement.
{"subject": "Si₃Ge with Bi on 2.08% of the Ge sites (2.5×10²⁰ cm⁻³)", "series": ["Dopants on 2.08% of the Ge sites of Si₃Ge (2.5×10²⁰ cm⁻³)", "Bi on Ge in Si₃Ge"], "host": {"name": "Si₃Ge", "space_group": "P-4m2", "conventional_vectors_ang": {"a": [0.0, -3.886, 0.0], "b": [3.886, 0.0, 0.0], "c": [0.0, 0.0, 5.493]}, "about": "Its lattice was relaxed beforehand in our DFT code, with r²SCAN. It's an ordered model of an alloy whose real crystals are usually disordered.", "conduction_edge_at": "M", "valence_edge_at": "Γ"}, "cell": {"about": "One neutral dopant in a periodic cell with the undoped lattice, so the dopants form an ordered array, all of them substitutional, with no pairs, clusters or compensating defects. It doesn't show whether so much can be dissolved, or how much of it would be active in a real sample. In particular, one neutral dopant can't form a negative DX centre by taking another's electron.", "formula": "Ge47Si144Bi", "nearest_dopants_apart_ang": 15.5, "vectors_ang": [[15.542, 0.0, 0.0], [0.0, 15.542, 0.0], [0.0, 0.0, 16.478]]}, "structure": {"method": "r²SCAN in VASP 6.6.1 (our patched build), on a k-mesh of 3×3×3, through Γ, with our own optimiser. PBEsol first relaxed 6 starts with no symmetry in a cell of 64 atoms: the dopant on its site, with its neighbours moved out or in, with a bond broken in either of two ways, and shaken. r²SCAN then relaxed the lowest few there, each with the symmetry that it nearly had, and the best once more with no symmetry and a bond stretched. The lowest, and up to three others that might be lower at this concentration, were then relaxed in this cell. A form with less symmetry is taken only if it's lower by about 0.03 eV. In r²SCAN, a dopant whose valence differs from the replaced atom's began with a moment, and unless one is given lost it, or was lower without it. A hybrid's own relaxation, which wasn't run, might trap a carrier that this leaves free.", "site": "Ge site, beside 4 Si", "point_group": "-42m", "keeps_the_site's_symmetry": true, "dopant's_move_ang": 0.0, "bonds_ang": ["Si 2.632", "Si 2.632", "Si 2.632", "Si 2.632"], "the_replaced_atom's_bonds_ang": ["Si 2.396", "Si 2.396", "Si 2.396", "Si 2.396"], "atoms_near_the_dopant_ang": ["Bi 0.000 0.000 0.000", "Si 0.000 2.132 1.544", "Si 2.132 0.000 -1.544", "Si 0.000 -2.132 1.544", "Si -2.132 0.000 -1.544", "Ge 0.000 3.932 -0.017", "Ge 0.000 -3.932 -0.017", "Ge 3.932 0.000 0.017", "Ge -3.932 0.000 0.017", "Si 1.979 1.962 2.789", "Si 1.962 1.979 -2.789", "Si 1.979 -1.962 2.789", "Si 1.962 -1.979 -2.789", "Si -1.979 1.962 2.789", "Si -1.962 1.979 -2.789", "Si -1.979 -1.962 2.789", "Si -1.962 -1.979 -2.789"]}, "lattice_strain": {"no_result": "It's left out, as this cell's k-mesh is too coarse. "}, "bands": {"method": "Each method is a self-consistent run in VASP 6.6.1 (our patched build) on the structure above, with a Gaussian smearing of 0.08 eV and no spin–orbit coupling. Our own script unfolds its orbitals by projecting them on the host's Bloch states. A doped cell's band edge is where most of the weight of the host's edge state has gone, so the dopant's own states may lie in the gap beyond it. Where the dopant splits degenerate states, an edge or valley is the mean of those that fold onto one k-point of the cell. Changes are from the same cell with no dopant, and an edge's own shift is against the mean potential at the cores of the host's atoms beyond the dopant's neighbours. A share on an atom is that of the weight within all the atoms' spheres. Carriers count as free where over half of their orbital (or 35%, if that gives a whole number of them) lies on the host's few states nearest the edge, or nearly all on its nearest dozen, and the edge itself holds some. Two filled orbitals that share one such state evenly count as one. The plane waves reach 330 eV, with the PAW files Bi_d_GW, Ge_GW and Si_GW. The undoped host's Fermi surface for that many carriers comes from fine k-meshes of its primitive cell, in the same method, at 0 K, and gives the rigid bands' values. The unfolded band's shift and slope at 2 pairs of k-points then give the values with the dopant, and those with the same carriers in a uniform background in its place. Those points lie away from the array's Bragg planes, on HSE06's surface for the nearest of 0.5, 1, 2 or 3 carriers in the cell. An ordered array also slows an orbital just by mixing in the host's states that it folds nearby, as a random alloy wouldn't. So the slope is divided by that which the same mixture of up to 14 of the nearest would have in the rigid bands. The Fermi level and the edges keep the array's repulsion between those states, except among nearly level ones, whose mean is taken. The optical mass is ne²/ε₀ωp², with ωp unscreened, so a measured plasma edge lies lower by about √ε∞. It has no enhancement by phonons. None of these functionals has the carriers' dynamical screening, which narrows a real doped crystal's gap, and only the hybrid has part of their exchange. The array folds host states near the conduction edge onto each other, and the dopant's self-consistent potential mixes them. The scattering potential is the root-mean-square matrix element between those that first become nearly level, about 0.18 eV from the edge and 0.38 Å⁻¹ apart, times the cell's volume. Where a second band is nearly level at the same wavevector, the mean includes the element with it too, which may be zero by symmetry. In the Born approximation the rate of scattering between them goes as its square. It isn't a mobility, and says nothing of scattering between other states. It's left out where the dopant mixes them strongly with further levels.", "known_error": "The masses missed our check against measured plasma energies: for 10 pairs of host and dopant, HSE06's median error was 32%, and the meta-GGAs' 19 to 34%. In HSE06, Mo in In₂O₃ got no mass, and counts as a miss. P in Ge was within 1%, Sn in In₂O₃ about 10% too light, C in GaAs 45% too heavy, and Nb in SrTiO₃ 65% too light. Two labs' masses for Al in ZnO themselves differ by a factor of 1.8. The rise of the absorption edge, or of the Fermi level over the valence edge, missed our check: for 10 donors in oxides and GaN, HSE06's was always above the measured one, by a median of 0.24 eV, or 82%, and the meta-GGAs' by 0.23 to 0.29 eV. It had the right order in 39 of the 41 pairs of one lab's samples that differ by over 0.05 eV. The gap's narrowing by carriers missed our check: for Si in β-Ga₂O₃ and Zn in GaAs, HSE06 gave only about 12% of that inferred from measurements, and the meta-GGAs about 5%. In our tests on F in ZnO and Al in Si, a cutoff of 620 eV with finer grids moved the meta-GGAs' change of gap, Fermi level and mass by at most 1%. For Al in 54 atoms of Si, a finer k-mesh moved HSE06's by 3%, 1% and under 1%. The array's shape matters. For 147 dopants in two shapes of cell, scaled to one concentration, r²SCAN's change of gap differed by a median of 0.012 eV (28% of it), and for one in ten by over 0.04 eV, or more than its own size. Between two shapes of cell, for 120 donors and acceptors in r²SCAN, the dopant's effect on the Fermi level differed by a median of 0.006 eV (2% of its depth), and for one in ten by over 0.04 eV (9%). Its effect on the mass differed by under 4% of the mass for nine in ten. ", "r²SCAN, a meta-GGA": {"k_mesh": "3×3×3, through Γ", "spin": "It was run without spin.", "outcome": "Each dopant gives 1 free electron to the host's conduction band, or 2.5×10²⁰ cm⁻³.", "undoped_gap_eV": 0.553, "gap_change_eV": -0.078, "conduction_edge": {"shift_eV": -0.088, "weight_kept_percent": 93, "on_the_dopant_percent": 4.7}, "valence_edge": {"shift_eV": -0.009, "weight_kept_percent": 100, "on_the_dopant_percent": 0.8}, "next_valleys": [{"band": "conduction", "at": "0.33 of the way from Γ to Z", "from_the_edge_when_undoped_eV": 0.189, "change_eV": 0.051}], "free_electrons": {"with_the_dopant": {"fermi_level_above_the_conduction_edge_eV": 0.262, "fermi_level_above_the_valence_edge_eV": 0.736, "optical_mass_in_electron_masses": 0.426, "unscreened_plasma_energy_eV": 0.901}, "undoped_in_a_uniform_background": {"gap_change_eV": 0.0, "fermi_level_above_the_conduction_edge_eV": 0.252, "optical_mass_in_electron_masses": 0.434, "unscreened_plasma_energy_eV": 0.893}, "undoped_with_rigid_bands": {"fermi_level_above_the_conduction_edge_eV": 0.253, "optical_mass_in_electron_masses": 0.434, "optical_mass_by_axis": {"across c": 0.519, "along c": 0.327}, "unscreened_plasma_energy_eV": 0.893, "states_at_the_fermi_level_per_eV_cm3": 2.5e+21}, "rigid_bands'_change_with_spin_orbit_coupling": {"fermi_level's_depth_eV": 0.0, "optical_mass_percent": 0}}, "band_at_the_fermi_surface": {"slope_over_the_undoped_band's": 1.02, "at_each_pair_of_k_points": [1.03, 1.01], "with_only_the_seven_nearest_put_down_to_the_array": 0.99, "with_the_array's_own_slowing": 0.95, "weight_kept_percent": 88, "on_the_dopant_percent": 5.2, "mostly_in_its_shell": "s", "on_the_replaced_atom_when_undoped_percent": 0.9}, "scattering_potential_for_electrons_eV_ang3": 82.0}, "TASK, a meta-GGA made for band gaps": {"k_mesh": "3×3×3, through Γ", "spin": "It was run without spin.", "outcome": "Each dopant gives 1 free electron to the host's conduction band, or 2.5×10²⁰ cm⁻³.", "undoped_gap_eV": 0.756, "gap_change_eV": -0.105, "conduction_edge": {"shift_eV": -0.115, "weight_kept_percent": 92, "on_the_dopant_percent": 5.1}, "valence_edge": {"shift_eV": -0.01, "weight_kept_percent": 100, "on_the_dopant_percent": 0.8}, "next_valleys": [{"band": "conduction", "at": "0.33 of the way from Γ to Z", "from_the_edge_when_undoped_eV": 0.254, "change_eV": 0.064}], "free_electrons": {"with_the_dopant": {"fermi_level_above_the_conduction_edge_eV": 0.302, "fermi_level_above_the_valence_edge_eV": 0.953, "optical_mass_in_electron_masses": 0.438, "unscreened_plasma_energy_eV": 0.889}, "undoped_in_a_uniform_background": {"gap_change_eV": -0.01, "fermi_level_above_the_conduction_edge_eV": 0.299, "optical_mass_in_electron_masses": 0.445, "unscreened_plasma_energy_eV": 0.882}, "undoped_with_rigid_bands": {"fermi_level_above_the_conduction_edge_eV": 0.297, "optical_mass_in_electron_masses": 0.447, "optical_mass_by_axis": {"across c": 0.557, "along c": 0.321}, "unscreened_plasma_energy_eV": 0.88, "states_at_the_fermi_level_per_eV_cm3": 2.2e+21}}, "band_at_the_fermi_surface": {"slope_over_the_undoped_band's": 1.02, "at_each_pair_of_k_points": [1.04, 1.01], "with_only_the_seven_nearest_put_down_to_the_array": 0.98, "with_the_array's_own_slowing": 0.92, "weight_kept_percent": 84, "on_the_dopant_percent": 6.3, "mostly_in_its_shell": "s", "on_the_replaced_atom_when_undoped_percent": 0.9}, "scattering_potential_for_electrons_eV_ang3": 140.0}, "LAK, a meta-GGA made for gaps and bonding": {"k_mesh": "3×3×3, through Γ", "spin": "It was run without spin.", "outcome": "Each dopant gives 1 free electron to the host's conduction band, or 2.5×10²⁰ cm⁻³.", "undoped_gap_eV": 0.929, "gap_change_eV": -0.096, "conduction_edge": {"shift_eV": -0.104, "weight_kept_percent": 89, "on_the_dopant_percent": 6.1, "split_between": [{"shift_eV": -0.104, "weight_percent": 89}, {"shift_eV": 0.222, "weight_percent": 7}]}, "valence_edge": {"shift_eV": -0.008, "weight_kept_percent": 100, "on_the_dopant_percent": 0.8}, "next_valleys": [{"band": "conduction", "at": "0.33 of the way from Γ to Z", "from_the_edge_when_undoped_eV": 0.156, "change_eV": 0.061}], "free_electrons": {"with_the_dopant": {"fermi_level_above_the_conduction_edge_eV": 0.232, "fermi_level_above_the_valence_edge_eV": 1.065, "optical_mass_in_electron_masses": 0.445, "unscreened_plasma_energy_eV": 0.882}, "undoped_in_a_uniform_background": {"gap_change_eV": 0.002, "fermi_level_above_the_conduction_edge_eV": 0.225, "optical_mass_in_electron_masses": 0.449, "unscreened_plasma_energy_eV": 0.878}, "undoped_with_rigid_bands": {"fermi_level_above_the_conduction_edge_eV": 0.226, "optical_mass_in_electron_masses": 0.448, "optical_mass_by_axis": {"across c": 0.513, "along c": 0.358}, "unscreened_plasma_energy_eV": 0.879, "states_at_the_fermi_level_per_eV_cm3": 2.7e+21}}, "band_at_the_fermi_surface": {"slope_over_the_undoped_band's": 1.01, "at_each_pair_of_k_points": [1.03, 0.99], "with_only_the_seven_nearest_put_down_to_the_array": 0.96, "with_the_array's_own_slowing": 0.89, "weight_kept_percent": 81, "on_the_dopant_percent": 7.2, "mostly_in_its_shell": "s", "on_the_replaced_atom_when_undoped_percent": 0.9}, "scattering_potential_for_electrons_eV_ang3": 110.0}, "no_result": {"HSE06": "It wasn't run in this cell."}, "agreement": "The methods agree on the number of free carriers. At the undoped lattice the gap narrows in r²SCAN, TASK and LAK. Against the rigid bands', the optical mass changes by no more than 8% in r²SCAN, TASK and LAK."}, "run_times": ["PBEsol relaxation of a doped cell in VASP, 6 runs (64 atoms): 158 to 469 s each on 8 vCPUs (AMD EPYC, Intel Xeon).", "r²SCAN relaxation of a doped cell in VASP (64 atoms): 776 s on 16 vCPUs (AMD EPYC).", "r²SCAN relaxation of a doped cell in VASP, 2 runs (64 to 192 atoms): 997 to 1,735 s each on 32 vCPUs (AMD EPYC, Intel Xeon).", "r²SCAN bands of the doped cell in VASP (192 atoms): 1,804 s on 32 vCPUs (Intel Xeon).", "r²SCAN bands of the undoped cell in VASP (192 atoms): 1,219 s on 32 vCPUs (AMD EPYC).", "r²SCAN bands of the undoped cell with carriers in a uniform background in VASP (192 atoms): 1,813 s on 32 vCPUs (Intel Xeon).", "TASK bands of the doped cell in VASP (192 atoms): 1,528 s on 32 vCPUs (AMD EPYC).", "TASK bands of the undoped cell in VASP (192 atoms): 1,867 s on 32 vCPUs (Intel Xeon).", "TASK bands of the undoped cell with carriers in a uniform background in VASP (192 atoms): 1,649 s on 32 vCPUs (AMD EPYC).", "LAK bands of the doped cell in VASP (192 atoms): 1,927 s on 32 vCPUs (Intel Xeon).", "LAK bands of the undoped cell in VASP (192 atoms): 1,944 s on 32 vCPUs (AMD EPYC).", "LAK bands of the undoped cell with carriers in a uniform background in VASP (192 atoms): 1,388 s on 32 vCPUs (Intel Xeon).", "r²SCAN stress of the doped cell in VASP (192 atoms): 3,049 s on 32 vCPUs (AMD EPYC).", "r²SCAN stress of the undoped cell in VASP (192 atoms): 2,603 s on 32 vCPUs (AMD EPYC)."]}